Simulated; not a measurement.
{"material": "TiTe on GaN(10-10)", "family": "contacts to nitride semiconductors", "design": {"semiconductor": "GaN", "face": "(10-10)", "contact": "TiTe"}, "name": "TiTe on GaN(10-10)", "semiconductor": "GaN", "semiconductor_face": "(10-10)", "contact": "TiTe", "contact_structure": "relaxed from COD 1539681", "contact_space_group": "P6_3/mmc", "spin": "none, so any magnetic order is left out", "terminating_element": null, "segregated_element": null, "method": "Periodic cells of alternating semiconductor and contact, each with two interfaces and its own orientation of the contact, which takes the strain. The learned potential PET-MAD chose each cell's endings and arrangement. Our DFT code then relaxed all but the semiconductor's middle in r²SCAN (PAW, 480 eV). A barrier joins r²SCAN's Fermi level to the bulk's HSE06 band edges through the electrostatic potential in that middle, with spin–orbit coupling in the valence edge. It and the interface energy are means of the cell's two interfaces. The interface energy is against the bulk semiconductor and the strained contact, whose strain energy is the learned potential's, at the chemical potentials given, which are in the middle of any range that is left free, and against the pure element for any added atoms. That with no reservoir has each cell at the potentials that favour it least, of those that the two crystals allow. A relaxation has settled once its forces are under 0.12 eV/Å and the next step promises under 0.03 eV, or once they are under 0.35 eV/Å and two steps have gained under 0.03 eV.", "check_against_measurements": {"summary": "This method failed its comparison with measurements on such contacts. Against published electron barriers of 13 contacts on GaN and AlN, it was 1.16 eV off (root mean square), though studies of n-type and p-type layers differ by more than that among themselves. Within one study, the difference between two contacts was 1.00 eV off, which is worse than the 0.42 eV of predicting none. AlGaN₂, BN, most compounds and interface energies are unchecked. That comparison came before the search was made to favour stoichiometric faces, and a rerun of most of its cases was still worse than predicting none. The calculated gaps of GaN and AlN are 3.15 and 5.61 eV, against a measured 3.43 (Liu et al., MRS Proceedings) and 6.02 (Physical Review B 82, 075208, 2010). So these values are this method's, and aren't known to be a real contact's.", "properties": {}}, "notes": ["every interface is clean and at 0 K; the search lets the outer 3 to 4 Å of each crystal mix, which for a reactive metal can take up most or all of the contact, as that may be only 11 Å thick", "the search is short and can miss the lowest arrangement, and the barriers have no image lowering or band bending", "the k-mesh is shifted to leave out the zone's centre, so states at a band's very edge aren't sampled; a negative barrier means that the Fermi level lies in the band, and its size is rough", "VASP supplied the band edges' small steps from the k-mesh to the true extrema, and the spin–orbit shift", "in choosing the cells, any more or less N than a stoichiometric face has was priced at whichever end of the semiconductor's range of chemical potentials favours it least"], "caution": "Some of these results are doubtful; see the notes after them.", "electron_barrier_eV": 0.3, "hole_barrier_eV": 2.85, "hse06_band_gap_eV": 3.15, "interface_energy_J_per_m2": -1.16, "interface_energy_with_no_reservoir_J_per_m2": 0.13, "values_are": "means over the cells", "cells_without_a_result": 0, "barrier_standard_error_eV": 0.27, "barrier_standard_error_is": "from the 0.27 eV by which such a contact's cells usually scatter", "chemical_potentials_against_the_elements_eV": {"Ga": -0.65, "N": -0.65, "Ti": -0.69, "Te": -0.69}, "cells": [{"contact_face": "(0001)", "contact_strains_percent": [-0.7, -6.6], "area_angstrom2": 33.1, "formula": "Ga30N35Te9Ti12", "electron_barrier_eV": 0.3, "hole_barrier_eV": 2.85, "interface_energy_J_per_m2": -1.16, "rough_electron_barriers_at_the_semiconductors_upper_and_lower_faces_from_the_field_in_its_middle_eV": [0.45, 0.15], "k_mesh": [6, 6, 1], "largest_force_eV_per_angstrom": 0.063, "relaxation_settled": true, "thickest_mixed_layer_angstrom": 0.6, "contact_atoms": 21, "contact_atoms_over_3.6_angstrom_from_the_semiconductors": 9, "structure_from_the_learned_potential": {"lattice_angstrom": [[3.188, 5.194, 0.0], [-3.188, 5.194, 0.0], [-1.065, -1.596, 35.297]], "species": ["Te", "Te", "Te", "Ti", "Ti", "N", "N", "N", "N", "Ti", "Ga", "Ga", "Ga", "N", "N", "N", "N", "Ga", "Ga", "Ga", "N", "Ga", "N", "Ga", "N", "Ga", "N", "Ga", "N", "Ga", "N", "Ga", "N", "Ga", "N", "Ga", "N", "Ga", "N", "Ga", "N", "Ga", "N", "Ga", "N", "Ga", "N", "Ga", "N", "Ga", "N", "Ga", "Ga", "N", "N", "N", "Ga", "Ga", "N", "Ga", "Ga", "N", "N", "N", "Ga", "Ga", "N", "N", "Ti", "Ga", "N", "N", "Ti", "Ti", "Te", "Te", "Te", "Ti", "Ti", "Ti", "Te", "Te", "Te", "Ti", "Ti", "Ti"], "cartesian_positions_angstrom": [[0.13, 8.447, -12.802], [0.189, 4.999, -12.715], [0.142, 1.506, -12.603], [-1.603, 5.2, -10.378], [1.576, 5.256, -10.247], [-1.584, 3.389, -9.91], [1.604, 3.44, -9.887], [-0.031, 5.889, -9.281], [0.025, 0.676, -9.247], [0.015, 2.656, -9.22], [0.0, 7.855, -9.157], [-0.009, 5.206, -7.363], [0.005, 10.379, -7.343], [-0.001, 3.232, -7.352], [0.003, 8.431, -7.322], [1.588, 5.829, -6.468], [-1.593, 5.833, -6.458], [-1.584, 7.786, -6.407], [1.586, 7.782, -6.407], [1.593, 5.195, -4.583], [1.593, 3.241, -4.605], [-1.593, 5.193, -4.58], [-1.593, 3.239, -4.606], [0.0, 2.599, -3.682], [0.0, 0.642, -3.682], [0.0, 7.792, -3.682], [0.0, 5.836, -3.682], [0.0, 0.002, -1.841], [0.0, 8.433, -1.841], [0.0, 5.196, -1.841], [0.0, 3.239, -1.841], [1.594, 2.599, -0.92], [-1.594, 5.836, -0.92], [-1.594, 2.599, -0.92], [1.594, 5.836, -0.92], [-1.594, 5.196, 0.92], [-1.594, 3.239, 0.92], [1.594, 5.196, 0.92], [1.594, 3.239, 0.92], [0.0, 7.792, 1.841], [0.0, 5.836, 1.841], [0.0, 2.599, 1.841], [0.0, 0.642, 1.841], [0.0, 5.196, 3.682], [0.0, 3.239, 3.682], [0.0, 0.002, 3.682], [0.0, 8.433, 3.682], [-1.593, 2.596, 4.582], [1.592, 5.834, 4.608], [1.594, 2.599, 4.585], [-1.593, 5.838, 4.603], [-1.592, 5.19, 6.42], [1.589, 5.191, 6.432], [-1.59, 3.235, 6.439], [1.596, 3.236, 6.448], [0.001, 0.644, 7.343], [0.006, 7.778, 7.325], [0.002, 2.598, 7.338], [-0.007, 5.824, 7.375], [0.032, 10.386, 9.146], [-0.035, 5.188, 9.205], [0.034, 8.433, 9.19], [-0.008, 3.24, 9.232], [1.608, 5.78, 10.064], [1.59, 7.743, 10.064], [-1.559, 7.843, 10.082], [-1.618, 5.892, 10.1], [1.76, 3.325, 11.948], [1.664, 5.583, 12.009], [-1.925, 5.539, 12.013], [1.575, 7.769, 12.05], [-0.11, 5.194, 12.523], [-0.009, 3.347, 12.815], [0.031, 8.382, 13.146], [2.243, 5.14, 15.171], [-0.94, 6.845, 15.293], [-0.91, 3.391, 15.391], [0.115, 8.643, 17.063], [0.166, 1.573, 17.083], [0.244, 5.158, 17.074], [1.27, 6.887, 18.926], [-1.882, 5.115, 18.932], [1.261, 3.373, 18.929], [0.164, 8.635, 20.797], [0.133, 1.597, 20.792], [0.235, 5.137, 20.78]]}, "structure_relaxed_in_r2scan": {"lattice_angstrom": [[3.188, 5.194, 0.0], [-3.188, 5.194, 0.0], [-1.236, -1.843, 35.215]], "species": ["Te", "Te", "Te", "Ti", "Ti", "N", "N", "N", "N", "Ti", "Ga", "Ga", "Ga", "N", "N", "N", "N", "Ga", "Ga", "Ga", "N", "Ga", "N", "Ga", "N", "Ga", "N", "Ga", "N", "Ga", "N", "Ga", "N", "Ga", "N", "Ga", "N", "Ga", "N", "Ga", "N", "Ga", "N", "Ga", "N", "Ga", "N", "Ga", "N", "Ga", "N", "Ga", "Ga", "N", "N", "N", "Ga", "Ga", "N", "Ga", "Ga", "N", "N", "N", "Ga", "Ga", "N", "N", "Ti", "Ga", "N", "N", "Ti", "Ti", "Te", "Te", "Te", "Ti", "Ti", "Ti", "Te", "Te", "Te", "Ti", "Ti", "Ti"], "cartesian_positions_angstrom": [[0.268, 8.751, -12.729], [0.346, 5.252, -12.675], [0.309, 1.769, -12.613], [-1.617, 5.113, -10.479], [1.545, 5.24, -10.196], [-1.592, 3.347, -9.879], [1.614, 3.447, -9.828], [-0.064, 5.872, -9.244], [0.013, 0.674, -9.258], [0.016, 2.647, -9.229], [-0.008, 7.819, -9.139], [-0.023, 5.198, -7.385], [0.002, 10.388, -7.384], [-0.007, 3.227, -7.329], [0.003, 8.44, -7.297], [1.584, 5.828, -6.463], [-1.602, 5.838, -6.448], [-1.591, 7.796, -6.415], [1.587, 7.784, -6.414], [1.593, 5.195, -4.606], [1.592, 3.24, -4.589], [-1.595, 5.194, -4.6], [-1.592, 3.238, -4.589], [0.0, 2.599, -3.682], [0.0, 0.642, -3.682], [0.0, 7.792, -3.682], [0.0, 5.836, -3.682], [0.0, 0.002, -1.841], [0.0, 8.433, -1.841], [0.0, 5.196, -1.841], [0.0, 3.239, -1.841], [1.594, 2.599, -0.92], [-1.594, 5.836, -0.92], [-1.594, 2.599, -0.92], [1.594, 5.836, -0.92], [-1.594, 5.196, 0.92], [-1.594, 3.239, 0.92], [1.594, 5.196, 0.92], [1.594, 3.239, 0.92], [0.0, 7.792, 1.841], [0.0, 5.836, 1.841], [0.0, 2.599, 1.841], [0.0, 0.642, 1.841], [0.0, 5.196, 3.682], [0.0, 3.239, 3.682], [0.0, 0.002, 3.682], [0.0, 8.433, 3.682], [-1.592, 2.596, 4.596], [1.593, 5.834, 4.597], [1.593, 2.599, 4.598], [-1.593, 5.838, 4.594], [-1.592, 5.197, 6.432], [1.591, 5.196, 6.44], [-1.588, 3.24, 6.432], [1.596, 3.24, 6.441], [0.001, 0.648, 7.337], [0.008, 7.781, 7.336], [0.002, 2.602, 7.355], [-0.003, 5.828, 7.36], [0.029, 10.395, 9.174], [-0.033, 5.2, 9.227], [0.033, 8.443, 9.167], [-0.006, 3.25, 9.213], [1.608, 5.797, 10.065], [1.588, 7.747, 10.066], [-1.558, 7.833, 10.078], [-1.614, 5.893, 10.092], [1.772, 3.384, 11.898], [1.651, 5.548, 12.039], [-1.962, 5.638, 12.088], [1.554, 7.816, 12.02], [-0.132, 5.222, 12.559], [-0.011, 3.339, 12.77], [0.03, 8.314, 13.084], [2.22, 5.158, 15.134], [-0.96, 6.868, 15.276], [-0.907, 3.41, 15.338], [0.099, 8.655, 17.021], [0.147, 1.624, 17.064], [0.207, 5.167, 17.056], [1.258, 6.9, 18.886], [-1.904, 5.134, 18.896], [1.251, 3.407, 18.899], [0.148, 8.631, 20.737], [0.124, 1.625, 20.726], [0.186, 5.195, 20.753]]}}], "notes_on_the_results": {"notes": ["in cell 1 one or more of the contact's atoms have at least four N neighbours, as in their nitride, which the mixed layer's thickness can miss; the barrier is that of this reacted interface", "in cell 1 the two interfaces together hold much more N than the semiconductor's formula gives, as the search could add and remove atoms; a real contact with less N to draw on could have another barrier", "at electron barriers under 0.29 eV the Fermi level is inside r²SCAN's own conduction band, whose electrons may hold the barrier up", "a negative interface energy may mean that the two crystals gain by reacting, or may come from where a free chemical potential was put in its range. The barrier is that of the arrangements found, and another search could give a different one", "the search could add or remove atoms at the chemical potentials given, as if from a reservoir, and the interface energy includes what that gained; had the two crystals been their only source, with pure elements left over, the same cells would give 0.13 J/m², or less if those elements reacted in turn"]}, "run_times": ["structure search with the learned potential PET-MAD (86 atoms): 506 s on 16 vCPUs (AMD EPYC).", "r²SCAN relaxation in our DFT code (86 atoms): 238 s on 16 vCPUs (AMD EPYC).", "r²SCAN single point in our DFT code (86 atoms): 417 s on 16 vCPUs (AMD EPYC)."]}